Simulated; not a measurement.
{"formula": "CuPtO2", "space_group": "Pmna", "property": "electric field gradients and quadrupole couplings", "method": {"name": "r²SCAN+U (U = 3 eV on Cu)", "program": "dft", "known_error": "In our tests on 74 crystals, none a known magnet or with a U, 83 quadrupole couplings lay typically 10% from the measured ones, but small ones can be far off, and in four salts with nearly degenerate d orbitals Fe's Mössbauer splittings were mostly 1.6 to 3 times too large."}, "notes": ["The gradients are for atoms at rest. Vzz is the tensor's principal value of largest size. A coupling is the size of eQVzz/h, for the isotope's tabulated quadrupole moment Q (Stone, IAEA, INDC(NDS)-0833, 2021).", "Spin–orbit coupling is left out, which can move the gradients at and beside Pt. In our tests it moved some heavy elements' by next to nothing, and Bi's in Bi₂Se₃ by over half.", "The gradients are those of the magnetic state, whose order, uneven filling of the orbitals or slight distortion can give a site a gradient or an asymmetry that the structure's symmetry forbids. Where it makes a site's atoms differ, the largest is given. An NQR line leaves out the hyperfine field of that order, which would split it.", "The remaining notes are on the crystal's structure and ground state.", "In our tests on ten oxides and oxychlorides of divalent Cu, the gap in r²SCAN with a U missed measured ones by 0.4 eV on average, and was from 1.0 too narrow to 0.4 too wide.", "With spin–orbit coupling a gap in r²SCAN+U is usually too narrow, so it needn't be nearer the real one than the gap without.", "r²SCAN+U can choose the wrong magnetic order, or give one to a crystal that really has none.", "Where Cu is beyond divalent, the gap and the moments can be false: r²SCAN with a U gave both to LaCuO₃, whose films are paramagnetic metals (Wang et al., arXiv:2504.07369, 2025)."], "caution": "Some of these results are doubtful; see the notes after them.", "values": {"sites": {"Cu": {"Vzz_1e21_V_per_m2": -9.94, "asymmetry": 0.19, "Vzz_axis": "at 89° to its shortest bond (to O)", "isotope": "63Cu", "quadrupole_coupling_size_MHz": 52.9, "highest_NQR_line_MHz": 26.6}, "Pt": {"Vzz_1e21_V_per_m2": null}, "O": {"Vzz_1e21_V_per_m2": 4.15, "asymmetry": 0.6, "isotope": "17O", "quadrupole_coupling_size_MHz": 2.57, "highest_NQR_line_MHz": 0.726}}}, "structure": {"cell": {"a": 5.246, "b": 4.231, "c": 4.26}, "sites": [["Cu", "2a", 0, 0, 0], ["Pt", "2c", 0.5, 0.5, 0], ["O", "4g", 0.25, 0.238, 0.25]], "relaxed_in": "r²SCAN+U (U = 3 eV on Cu)", "starting_structure": "a calculated one from the Materials Project"}, "ground_state": {"method": "r²SCAN+U", "program": "dft", "energy_above_hull_meV_per_atom": 0, "magnetic_order": "antiferromagnetic"}, "notes_on_the_results": {"notes": ["In 10²¹ V/m², Vzz comes out as −6.35 (asymmetry 0.82) at Pt. That isn't given as a value, since it's what is left of large parts that cancel, on which our codes have disagreed.", "By Löwdin's projections, Cu's d orbitals hold 9.32 electrons, and dxy + dx²−y² − (dxz + dyz)/2 − dz² is −0.58, with z along the axis of Vzz. These counts move charge from anions to cations, so they compare only between sites with like neighbours, and to about 0.03 electron. A positive imbalance makes Vzz more positive, but uneven p orbitals, which aren't counted, often outweigh it.", "Where the asymmetry is near 1, Vzz's sign and axis say little.", "The remaining notes are on the crystal's structure and ground state.", "The electrons with a U may settle in several states, and this is the lowest that a search found in this cell."]}, "run_times": {"this_property": ["r²SCAN+U single point with electric field gradients (16 atoms, 180 k-points, spin-polarised): 14 s on 16 vCPUs (AMD EPYC).", "r²SCAN+U single point (16 atoms, 180 k-points, spin-polarised): 17 s on 16 vCPUs (AMD EPYC).", "Together these used 8.3 vCPU-minutes."]}}